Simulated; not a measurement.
{"formula": "Ca4HoO(BO3)3", "space_group": "Cm", "property": "electric field gradients and quadrupole couplings", "method": {"name": "r²SCAN", "program": "our DFT code", "known_error": "In our tests on 74 crystals, 83 quadrupole couplings of various elements lay typically 10% from the measured ones, and within 25% four times in five, though small ones can be far off."}, "notes": ["The gradients are for atoms at rest. Vzz is the tensor's principal value of largest size. A coupling is the size of eQVzz/h, for the isotope's tabulated quadrupole moment Q (Stone, IAEA, INDC(NDS)-0833, 2021). A site's number counts its element's sites in the structure's order.", "Any hyperfine field from the 4f moments of Ho is left out.", "The remaining notes are on the crystal's structure and ground state.", "Ho is calculated as trivalent, with its 4f electrons held in the core, so their moment and levels are left out. Its PAW file is pslibrary's, regenerated with an added f projector that was set by agreement with VASP.", "The gap in r²SCAN is usually too narrow, but the 4f levels that are left out, above all Pr's and Tb's, can really lie inside a wide gap, and make the real one narrower still."], "caution": "Some of these results are doubtful; see the notes after them.", "structure": {"cell": {"a": 8.05, "b": 15.956, "c": 3.514, "beta": 101.18}, "sites": [["Ca", "4b", 0, 0.1119, 0], ["Ca", "4b", 0.1198, 0.317, 0.324], ["Ho", "2a", 0.3619, 0, 0.6757], ["B", "2a", 0.7306, 0, 0.3717], ["B", "4b", 0.3078, 0.1936, 0.7534], ["O", "2a", 0.1912, 0, 0.0971], ["O", "2a", 0.556, 0, 0.2751], ["O", "4b", 0.1487, 0.1731, 0.5569], ["O", "4b", 0.3172, 0.4253, 0.42], ["O", "4b", 0.331, 0.2679, 0.9529], ["O", "4b", 0.4432, 0.14, 0.7471]], "relaxed_in": "r²SCAN", "starting_structure": "a calculated one from the Open Quantum Materials Database"}, "values": {"sites": {"Ca1": {"Vzz_1e21_V_per_m2": 2.42, "asymmetry": 0.26, "isotope": "43Ca", "quadrupole_coupling_size_MHz": 2.39, "highest_NQR_line_MHz": 0.509}, "Ca2": {"Vzz_1e21_V_per_m2": 1.05, "asymmetry": 0.73, "isotope": "43Ca", "quadrupole_coupling_size_MHz": 1.03, "highest_NQR_line_MHz": 0.209}, "Ho": {"Vzz_1e21_V_per_m2": null}, "B1": {"Vzz_1e21_V_per_m2": 2.77, "asymmetry": 0.04, "Vzz_axis": "along c", "isotope": "11B", "quadrupole_coupling_size_MHz": 2.72, "highest_NQR_line_MHz": 1.36}, "B2": {"Vzz_1e21_V_per_m2": 2.69, "asymmetry": 0.1, "Vzz_axis": "at 90° to its shortest bond (to O)", "isotope": "11B", "quadrupole_coupling_size_MHz": 2.64, "highest_NQR_line_MHz": 1.32}, "O1": {"Vzz_1e21_V_per_m2": 0.58, "asymmetry": 0.7, "isotope": "17O", "quadrupole_coupling_size_MHz": 0.359, "highest_NQR_line_MHz": 0.1}, "O2": {"Vzz_1e21_V_per_m2": -6.07, "asymmetry": 0.71, "isotope": "17O", "quadrupole_coupling_size_MHz": 3.76, "highest_NQR_line_MHz": 1.04}, "O3": {"Vzz_1e21_V_per_m2": -5.75, "asymmetry": 0.59, "isotope": "17O", "quadrupole_coupling_size_MHz": 3.56, "highest_NQR_line_MHz": 1.01}, "O4": {"Vzz_1e21_V_per_m2": -5.9, "asymmetry": 0.58, "isotope": "17O", "quadrupole_coupling_size_MHz": 3.65, "highest_NQR_line_MHz": 1.03}, "O5": {"Vzz_1e21_V_per_m2": -5.13, "asymmetry": 0.66, "isotope": "17O", "quadrupole_coupling_size_MHz": 3.18, "highest_NQR_line_MHz": 0.889}, "O6": {"Vzz_1e21_V_per_m2": -5.0, "asymmetry": 0.99, "isotope": "17O", "quadrupole_coupling_size_MHz": 3.09, "highest_NQR_line_MHz": 0.819}}}, "ground_state": {"method": "r²SCAN", "program": "our DFT code", "energy_above_hull_meV_per_atom": 5, "magnetic_order_without_4f_moments": "none"}, "notes_on_the_results": {"notes": ["In 10²¹ V/m², Vzz comes out as −19.2 (asymmetry 0.37) at Ho. That isn't given as a value, since the 4f electrons are frozen as a round shell, which leaves out their own gradient.", "By Löwdin's projections, B1's p orbital along the axis of Vzz holds 0.55 electrons, and the two across it 0.65 each on average; B2's p orbital along the axis of Vzz holds 0.56 electrons, and the two across it 0.65 each on average. These counts move charge from anions to cations, so they compare only between sites with like neighbours, and to about 0.03 electron. In our tests an imbalance of under 0.2 electron followed the gradient poorly.", "Where the asymmetry is near 1, Vzz's sign and axis say little."]}, "run_times": {"this_property": ["Our DFT code, r²SCAN single point with electric field gradients (18 atoms, 192 k-points): 12 s on 16 vCPUs (AMD EPYC).", "Our DFT code, r²SCAN single point (18 atoms, 192 k-points): 25 s on 16 vCPUs (AMD EPYC).", "Together these used 9.9 vCPU-minutes."]}}